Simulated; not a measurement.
{"formula": "KNbO3", "space_group": "R3m", "property": "relaxed structure and formation energy", "method": {"name": "r²SCAN", "program": "dft", "known_error": "On oxides and halides in our tests, it missed measured formation enthalpies by 0.07 eV per atom and volumes by 1% on average. Its competing phases and elements may have used any of our builds. Put on one zero, their energies agreed within 0.13 meV per atom in nine of ten, but about one magnetic run in fifty ended in another state."}, "notes": ["A learned potential took the relaxation's first steps, and DFT finished it. No distortion of lower symmetry was looked for, except any that an order of spins or orbitals brings, so the crystal may be unstable against one.", "The hull is built from a list of measured and predicted phases of these elements, in the same method. Most of those were relaxed by a learned potential and then loosely by DFT, which in a few left the potential's cell as it was.", "In our tests the cohesive energies of 22 transition metals missed by 0.4 eV per atom on average, and a compound carries its elements' errors in proportion.", "The formation energy is relative to bcc K, bcc Nb and O₂ molecules.", "The gap in r²SCAN is typically 20 to 30% too narrow, by our tests."], "values": {"formation_energy_eV_per_atom": -2.777, "energy_above_hull_meV_per_atom": 0, "cohesive_energy_eV_per_atom": 5.94, "band_gap_eV": 2.74, "gap_is_direct": false, "least_direct_gap_eV": 3.66, "density_g_per_cm3": 4.59, "volume_Å3_per_atom": 13.01, "magnetic_order": "none", "dimensions_of_bonding": 3, "is_polar": true, "nearest_neighbours_Å": {"Nb–O": 1.89, "K–O": 2.76}, "neighbours": {"K": "12 O (3 at 2.76, 6 at 2.84 and 3 at 2.94 Å) [KO₁₂ cuboctahedron]", "Nb": "6 O (3 at 1.89 and 3 at 2.14 Å) [NbO₆ octahedron, uneven bonds, angles 84 to 96°]", "O": "2 Nb at 1.89 and 2.14 Å (171° apart) and 4 K (1 at 2.76, 2 at 2.84 and 1 at 2.94 Å)"}, "shortest_distances_of_other_pairs_Å": {"K–Nb": 3.41}, "lowest_mixture_of_other_formulas": [{"formula": "K4Nb6O17", "space_group": "Pnma", "share_of_atoms": 0.771, "formation_energy_eV_per_atom": -2.807, "structure_is_from": "the Materials Project"}, {"formula": "K3NbO4", "space_group": "P-1", "share_of_atoms": 0.229, "formation_energy_eV_per_atom": -2.393, "structure_is_by_analogy": true}], "energy_above_that_mixture_meV_per_atom": -65}, "measured": ["Measured at an unlisted temperature, in space group Amm2: a = 3.971 Å, b = 5.697 Å and c = 5.720 Å (Katz and Megaw, Acta Crystallographica, 1967; COD 2310011). The relaxed volume is 0.5% larger. The relaxed crystal is more symmetric than the measured one: its cell's shape differs by strains of up to 1.1%, and its atoms are displaced by up to 0.08 Å.", "The measured highest zone-centre phonon that isn't an LO mode is about 600 cm⁻¹ (quoted by Eglitis et al., arXiv:mtrl-th/9606001, 1996).", "The measured enthalpy of formation is −2.769 eV per atom, at 298 K, by oxide melt solution calorimetry, for the crystal whose published structure has space group Amm2 (Sahu et al., Journal of Materials Chemistry C, 2015).", "The measured bulk modulus is 142 GPa, by x-ray diffraction, for the crystal whose published structure has space group Amm2 (quoted by Errandonea and Moya, arXiv:cond-mat/9707309, 1997).", "The measured spontaneous polarisation is 41 μC/cm², along c, by the Camlibel pulse method, on a single-domain crystal, for the crystal whose published structure has space group Amm2 (Günter, Journal of Applied Physics, 1977). In this crystal's measurements, a, b and c should be those of about 3.97, 5.70 and 5.72 Å. They haven't been renamed to suit the calculated cell, which may name its axes otherwise, as may the papers.", "The measured piezoelectric coefficient d₃₃ is 29.3 pC/N, along c, for the crystal whose published structure has space group Amm2 (quoted by Bichurin et al., Materials, 2011). In this crystal's measurements, a, b and c should be those of about 3.97, 5.70 and 5.72 Å. They haven't been renamed to suit the calculated cell, which may name its axes otherwise, as may the papers.", "The measured quadrupole coupling of its Nb atoms is 23.1 MHz, for ⁹³Nb, for the crystal whose published structure has space group Amm2 (quoted by Lynch, thesis, 2017).", "The measured asymmetry of the field gradient of its Nb atoms is 0.8, for the crystal whose published structure has space group Amm2 (quoted by Lynch, thesis, 2017).", "A measured enthalpy of formation is usually for about 298 K, and from the elements in their standard states. It includes zero-point motion and the heat that the compound and its elements take up from 0 K, which a calculated formation energy leaves out.", "Measured on KNbO3 (Amm2): density 4.59 g/cm³ (298 K).", "Measured on KNbO3 (distorted perovskite, Amm2): density 4.62 g/cm³.", "Measured on KNbO3 (orthorhombic perovskite, Amm2): formation enthalpy -1336 kJ/mol, or -2.769 eV/atom (powder, 298 K, oxide melt solution calorimetry with thermochemical cycle).", "Measured on KNbO3 (orthorhombic perovskite, Amm2): formation enthalpy -1336 kJ/mol (powder, 298 K, oxide melt solution calorimetry with thermochemical cycle).", "Measured on KNbO3 (P4mm): volume 12.98 Å³/atom (diffraction)."], "structure": {"cell": {"a": 5.68, "c": 6.985}, "sites": [["K", "3a", 0, 0, 0], ["Nb", "3a", 0, 0, 0.4877], ["O", "9b", 0.1656, 0.8344, 0.3499]], "relaxed_in": "r²SCAN", "before_relaxation": {"source": "a calculated one from the Materials Project", "space_group": "R3m", "cell": {"a": 5.719, "c": 7.035}, "sites": [["K", "3a", 0, 0, 0], ["Nb", "3a", 0, 0, 0.4898], ["O", "9b", 0.1661, 0.8339, 0.3501]]}}, "notes_on_the_results": {"notes": ["Through its 6 O, Nb shares corners with 6 Nb (Nb–O–Nb 171°). That count leaves out K.", "Another structure of this formula, a measured one (COD 2310011) in space group Amm2, is level with the crystal, and has nearly the same volume.", "The relaxed crystal is itself among the listed phases, one from the Materials Project, and the Materials Project or the COD lists a sample in its space group.", "No moments survive from a start with parallel spins.", "The band gap is indirect, from the zone-boundary point k = (0, 0, 1.5) to Γ. The least direct gap lies at a point near k = (0.06, 0.06, 0). Here k is in the reciprocal axes of the conventional cell."]}, "run_times": {"relaxation_and_ground_state": ["The learned potential PET-MAD, first guess at the structure, which DFT may not use (5 atoms): 12 s on 4 vCPUs (AMD EPYC).", "r²SCAN single point (5 atoms, 128 k-points, spin-polarised): 8 s on 4 vCPUs (AMD EPYC).", "r²SCAN relaxation, 2 runs (5 atoms): 9 s (128 k-points, 6 steps) and 14 s (9×9×9 k-mesh, 4 steps) on 4 vCPUs (AMD EPYC).", "r²SCAN single point with band energies, 2 runs (5 atoms, 128 k-points): 5 s (bands at 17 k-points) and 9 s (bands at 99 k-points) on 4 vCPUs (AMD EPYC).", "Together these used 3.8 vCPU-minutes."]}}